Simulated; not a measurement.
{"formula": "WMoTe2Se2", "space_group": "P-6m2", "property": "point defect", "of": {"defect": "N on Se's site"}, "method": {"name": "DD-RSH-CAM supercell at one k-point, with the atoms held where r²SCAN+rVV10 left them after a search in PBEsol, and corrected for its size", "program": "VASP 6.6.1, with our DFT code for the band gap and the permittivities, and pydefect 0.10.1 for the correction", "known_error": "Four deep acceptors' levels were 0.4 to 1.2 eV deeper than measured."}, "notes": ["Charges from +1 to −1 were calculated, in a supercell of 54 atoms whose images lie 10.2 Å apart. There, at one mean-value k-point, away from Γ, VASP relaxed eight defect structures with PBEsol, and then, with r²SCAN+rVV10, the best at each charge that the defect held. A relaxation stops, often at its first step in the second functional, once it is predicted to gain under 4 meV more in the first or 8 meV in the second, and that gain is counted. One that runs out of steps may have up to 50 meV left. The size correction (after Kumagai and Oba) uses a static permittivity of 7.5 to 18.2 by axis.", "Only the nearest neighbours are listed, so longer bonds may be left out.", "The remaining notes are on the crystal's structure and ground state.", "Without spin–orbit coupling, a narrow gap in r²SCAN+rVV10 of a compound of Sb, Te, Hg or Tl can be too wide as well as too narrow.", "With spin–orbit coupling a gap in r²SCAN+rVV10 is usually too narrow, so it needn't be nearer the real one than the gap without."], "caution": "Some of these results are doubtful; see the notes after them.", "structure": {"cell": {"a": 3.412, "c": 13.708}, "sites": [["W", "1a", 0, 0, 0], ["Mo", "1d", "1/3", "2/3", 0.5], ["Te", "2g", 0, 0, 0.3655], ["Se", "2h", "1/3", "2/3", 0.1187]], "relaxed_in": "r²SCAN+rVV10", "starting_structure": "a calculated one from the Alexandria database"}, "values": {"host_band_gap_eV": 1.04, "stable_charges": [0, -1], "transition_levels": [{"charges": "0/-1", "above_valence_band_eV": null, "below_conduction_band_eV": null}]}, "ground_state": {"method": "r²SCAN+rVV10", "program": "our DFT code", "energy_above_hull_meV_per_atom": 35, "magnetic_order": "none"}, "notes_on_the_results": {"notes": ["VASP then ran DD-RSH-CAM on two of the defect's structures and on the perfect cell, with the atoms held. Those are the states that were stable in r²SCAN or might become so, and the hybrid hasn't tested any other charge. The valence-band top is the perfect cell's highest level, moved by r²SCAN's step from its k-point to the true top, and the gap of 1.0 eV is DD-RSH-CAM's by our DFT code. These values leave out spin–orbit coupling, which narrows the ground state's gap by 0.13 eV. DD-RSH-CAM's share of exact exchange falls from 100% at short range to 7% at long range, which is the inverse of the crystal's electronic permittivity, and is half way between at 0.4 Å. Where a band edge is made of d levels whose shell isn't full, DD-RSH-CAM's gap can be far too wide: by 1 to 3 eV in the monoxides from MnO to NiO (Liu et al., 2020, J. Phys.: Condens. Matter 32, 015502). In our tests it is 0.7 eV too wide in TiO₂, whose shell is empty, and in LiCoO₂, whose cobalt has no moment, it is 6.5 eV where HSE06 gives 4.2.", "A carrier is widely spread in the hybrid. In so small a cell its exchange with itself and the size correction then make its level too deep, so that isn't settled. In our tests such acceptors came out 0.15 to 0.35 eV deeper than measured.", "As the Fermi level rises through the gap, the defect's charge goes from 0 to −1. (0/−1) isn't settled, and came out 0.48 eV above the valence-band top and 0.56 eV below the conduction-band bottom. No positive state was found to be stable in the gap.", "Counting from the valence-band top, the study from r²SCAN+rVV10's energies, in HSE06's gap of 1.1 eV, has (0/−1) shallow, about 0.074 eV from the valence-band top by a hydrogen-like model.", "At a charge of −1, it has 3 W at 2.03 Å, where Se had 3 W at 2.56 Å, and lies 0.7 Å off the site. At a charge of 0, with one unpaired electron and 69% of the atoms' spin on three W and one N, it has 3 W at 2.03 Å, where Se had 3 W at 2.56 Å, and lies 0.7 Å off the site.", "At a charge of 0 a carrier has a wide orbital, which in so small a cell gains up to 0.13 eV too much by exchange with itself, so it may be bound that much less."]}, "run_times": {"this_property": ["Our DFT code, r²SCAN DFPT permittivity and Born charges with their ground state (6 atoms, 363 k-points, further k-points of its own for the field's response): 20 s on 16 vCPUs (AMD EPYC).", "Our DFT code, RPA@r²SCAN dielectric matrix at one q-point with its ground state (6 atoms, 9 k-points, 1,240 empty bands, 150 eV screening cutoff): 28 s on 16 vCPUs (AMD EPYC).", "Our DFT code, DD-RSH-CAM single point, 2 runs (6 atoms, 128 k-points): 30 to 31 s each on 16 vCPUs (AMD EPYC).", "Our DFT code, DD-RSH-CAM's screened stand-in single point with band energies (6 atoms, 128 k-points, bands at 3 k-points): 47 s on 16 vCPUs (AMD EPYC).", "Our DFT code, r²SCAN single point, 2 runs (6 atoms): 8 s (98 k-points) and 11 s (363 k-points) on 4 vCPUs (AMD EPYC).", "Our DFT code, r²SCAN single point with band energies, 2 runs (6 atoms, 243 k-points): 10 s (bands at 18 k-points) and 21 s (bands at 98 k-points) on 4 vCPUs (AMD EPYC).", "Our DFT code, HSE06 single point with band energies (6 atoms, 128 k-points, bands at 3 k-points): 1.7 min on 16 vCPUs (Intel Xeon).", "Our DFT code, HSE06 single point (6 atoms, 128 k-points): 29 s on 16 vCPUs (AMD EPYC).", "Our DFT code, r²SCAN single point with band energies (6 atoms, 243 k-points, bands at 4 k-points): 10 s on 4 vCPUs (Intel Xeon).", "Our DFT code, r²SCAN DFPT Γ-point phonons, permittivity and Born charges with their ground state (6 atoms, 363 k-points, further k-points of its own for the field's response): 38 s on 16 vCPUs (AMD EPYC).", "pydefect, finite-size charge corrections, 8 runs: 2 s each on 4 vCPUs (AMD EPYC), summing to 16 s.", "Its runs, timed or not, include those on the perfect crystal, and the semilocal search for the defect's structures."]}}